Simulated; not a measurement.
{"formula": "ZnNiMnO4", "space_group": "P4_122", "property": "electronic permittivity and Born charges", "method": {"name": "HSE06 perturbation theory, with the ions held, on the structure from r²SCAN+U (U = 2.4 eV on Ni and 1.7 eV on Mn), in its magnetic order", "program": "dft", "known_error": "In our tests of HSE06 on 15 magnetic insulators, beside four in which it gave no value or didn't finish, the electronic permittivity was typically 6% from the measured one, and no crystal's mean error was much over 10%, except in two compounds of Eu, whose values were 20 and 51% too high."}, "notes": ["The indices and the reflectance, at normal incidence, hold well below the gap and above the vibrations, and the polarisability is by Clausius and Mossotti's relation. A single permittivity is a mean over directions, and the single index and the reflectance follow from the mean electronic permittivity. The principal indices are listed lowest first, and the birefringence is their spread.", "Tensors have x along a and y in the plane of a and b, and a Born tensor is that of the atom at its site's listed position, with a row for each direction of the field. An element's sites are numbered in the structure's order.", "The structure's stability wasn't tested in HSE06.", "The remaining notes are on the crystal's structure and ground state.", "In our tests on oxides, the gap in r²SCAN with a U missed measured ones by 0.5 eV on average, and was about as often too wide as too narrow.", "r²SCAN+U can choose the wrong magnetic order, or give one to a crystal that really has none."], "caution": "Some of these results are doubtful; see the notes after them.", "structure": {"cell": {"a": 5.874, "c": 8.223}, "sites": [["Zn", "4c", 0.2476, 0.2476, 0.375], ["Ni", "4a", 0, 0.252, 0], ["Mn", "4b", 0.5, 0.25, 0], ["O", "8d", 0.0319, 0.2674, 0.7514], ["O", "8d", 0.2658, 0.4833, 0.9819]], "relaxed_in": "r²SCAN+U (U = 2.4 eV on Ni and 1.7 eV on Mn)", "starting_structure": "a guess, made by putting other elements into another crystal's structure, and relaxing or resizing it with learned potentials"}, "values": {"electronic_permittivity": 5.16, "refractive_index": 2.27, "principal_refractive_indices": [2.26, 2.278, 2.278], "birefringence": 0.018, "reflectance_below_the_gap": 0.151, "electronic_polarisability_Å3_per_formula_unit": 9.84, "electronic_permittivity_tensor": [[5.19, 0, 0], [0, 5.19, 0], [0, 0, 5.11]], "born_charges_e": [{"site": "Zn", "mean": 2.47, "tensor": [[2.51, -0.15, 0.37], [-0.15, 2.51, -0.37], [-0.12, 0.12, 2.39]]}, {"site": "Ni", "mean": 1.96, "tensor": [[2.59, 0, -0.64], [0, 1.3, 0], [-0.49, 0, 1.99]]}, {"site": "Mn", "mean": 3.99, "tensor": [[4.2, 0, 1.2], [0, 3.77, 0], [1.28, 0, 4.0]]}, {"site": "O1", "mean": -2.06, "tensor": [[-2.46, -0.62, -0.17], [-0.62, -2.13, -0.07], [-0.07, 0.14, -1.59]]}, {"site": "O2", "mean": -2.15, "tensor": [[-1.9, 0.46, -0.12], [0.56, -1.96, 0.2], [-0.24, 0.12, -2.6]]}]}, "ground_state": {"method": "r²SCAN+U", "program": "dft", "energy_above_hull_meV_per_atom": 0, "magnetic_order": "ferrimagnetic"}, "notes_on_the_results": {"notes": ["Where the gap without exact exchange is narrow or closed, as it is here, HSE06's electronic permittivity can be far off."]}, "run_times": {"this_property": ["HSE06 single point (28 atoms, 3×3×3 k-mesh, spin-polarised): 86 s on 16 vCPUs (Intel Xeon).", "HSE06 DFPT permittivity and Born charges with their ground state (28 atoms, 3×3×3 k-mesh, further k-points of its own for the field's response, spin-polarised): 4.0 min on 32 vCPUs (AMD EPYC).", "Together these used 2.5 vCPU-hours."]}}